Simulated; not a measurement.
{"material": "AgNbO₃/Ba₀.₅Ca₀.₅SnO₃ on Ba₀.₅Ca₀.₅SnO₃(001)", "family": "junctions of perovskite oxides", "design": {"substrate": "Ba0.5Ca0.5SnO3", "face": "001", "first": "AgNbO3", "second": "Ba0.5Ca0.5SnO3"}, "junction": "AgNbO₃/Ba₀.₅Ca₀.₅SnO₃ on Ba₀.₅Ca₀.₅SnO₃(001)", "structure": "perovskite", "substrate": "Ba₀.₅Ca₀.₅SnO₃", "face": "(001)", "method": {"program": "dft", "version": "0.2.0 for most permittivities and relaxations of superlattices", "settings": "PAW at 520 eV. Each layer is relaxed in r²SCAN as a strained bulk crystal. Its band edges are those of a dielectric-dependent hybrid, which is PBE0 with its share of exact exchange set once to the inverse of the layer's electronic permittivity in r²SCAN. r²SCAN adds the shifts from a finer k-mesh and from spin–orbit coupling. The potentials at the atoms of an r²SCAN superlattice line up the two layers, whose middles are held while the interfaces relax, and the barriers are the mean of its two interfaces'."}, "check_against_measurements": {"summary": "The barrier for holes was compared with five measured junctions (Schafranek et al., 2011; Treske et al., 2015; Baniecki et al., 2017; Kim et al., 2019; Hoffmann et al., 2026), which are too few for a verdict. Two of the five are photoemission values that their authors think 0.3 and 0.4 eV too small, and two more junctions were left out since laboratories disagree. Its mean error was 0.58 eV in a value, more than the measured values' mean size of 0.34 eV, and 0.43 eV in a change between two junctions, which beats predicting no change (0.73 eV) only through one of the five. Two barriers calculated as 1.1 eV were measured as 0.16 and 0.30 eV, and one calculated as −0.54 eV as 0.15 eV. HSE06, which hadn't been chosen beforehand, did better on the same five, with 0.37 eV in a value and 0.16 eV in a change. The barrier for electrons did worse than predicting no change, with a mean error of 1.2 eV on six junctions, whose values were derived from valence offsets and gaps, or from tunnelling fits that their authors call underestimates (Kim et al., 2017 and 2019; Cho et al., 2021). Alloys and the gaps are unchecked.", "properties": {"barrier for holes": {"bar": "missed, with too few cases, an error in a change of 0.43 eV, against a bar of 0.35 and 0.73 for predicting no change, and an error in a value of 0.58 eV, against a bar of 0.17", "least_change_taken_as_resolved": "0.75 eV"}}, "failed": {"barrier for electrons": "an error in a change of 0.83 eV, against a bar of 0.13 and 0.27 for predicting no change"}}, "warnings": "An alloy is one small ordered cell, the interfaces are undoped, and the atoms don't vibrate. Whether a layer could be grown, or would relax its strain, separate or take another structure, is untested. Each bulk layer keeps a centre of inversion, so a ferroelectric is calculated unpolarised. The superlattice's free planes can polarise. In five junctions with a titanate, barring their moves in the plane changed the r²SCAN line-up by up to 0.05 eV. Relaxed in the DFT code's r²SCAN, eleven alloys' lattice constants lay from 0.1% below to 0.8% above the interpolated ones, so an alloy's strains can be out by that much. Two B cations in equal amounts are in rock-salt order, whose gap may be far from a random alloy's. The layers share an AO plane at one interface and a BO₂ plane at the other, and the barriers are the mean of the two. Those planes leave no charge even where the cations' valences differ, so any electron gas is left out.", "definitions": "The barrier for electrons is the second layer's conduction edge less the first's, and that for holes is the first's valence edge less the second's. Of the four methods, the last is the result, and the only one that the check against measurements speaks of. The substrate only sets the lattice in the plane. Strain is positive under tension, against a lattice that in an alloy is interpolated linearly between calculated ones.", "barriers_from_the_first_layer_into_the_second_eV": {"r²SCAN": {"electrons": 0.418, "holes": 0.547}, "HSE06": {"electrons": 0.317, "holes": 0.608}, "dielectric-dependent hybrid": {"electrons": 0.531, "holes": 1.183}, "that hybrid with spin–orbit coupling": {"electrons": 0.535, "holes": 1.266}}, "calculated_alignment": "straddling (type I)", "layers": [{"material": "AgNbO₃", "is_an_ordered_model_of_an_alloy": false, "strains_along_the_cell_vectors_in_the_plane_percent": [2.92, 2.92], "principal_strains_in_the_plane_percent": [2.92, 2.92], "strain_along_the_growth_percent": -1.45, "mean_bonds_A": {"Nb–O": 2.014}, "mean_B_O_B_angles_degrees": {"in the plane": 166.1, "across the plane": 158.2}, "electronic_permittivity_r2scan": 7.1, "share_of_exact_exchange": 0.141, "orbitals_of_the_edges_r2scan": {"valence": {"O 2p": 0.626, "Ag 4d": 0.374}, "conduction": {"Nb 4d": 0.999}}, "gap_eV": {"r²SCAN": 1.497, "HSE06": 2.443, "dielectric-dependent hybrid": 2.288, "that hybrid with spin–orbit coupling": 2.204}, "structure_before_relaxing_A": {"symbols": ["O", "O", "O", "O", "O", "O", "O", "O", "O", "O", "O", "O", "Nb", "Nb", "Nb", "Nb", "Ag", "Ag", "Ag", "Ag"], "cell": [[5.717, 0.0, 0.0], [0.0, 5.717, 0.0], [0.0, 0.0, 7.721666]], "positions": [[1.286325, 1.572175, -0.193041], [4.144825, 1.286325, 0.193041], [1.572175, 4.430675, -0.193041], [4.430675, 4.144825, 0.193041], [0.285852, 0.0, 1.930416], [2.572648, 2.8585, 1.930416], [1.286325, 1.572175, 4.053873], [4.144825, 1.286325, 3.667792], [1.572175, 4.430675, 4.053873], [4.430675, 4.144825, 3.667792], [-0.285852, 0.0, 5.791249], [3.144352, 2.8585, 5.791249], [0.0, 0.0, 0.0], [2.8585, 2.8585, 0.0], [0.0, 0.0, 3.860833], [2.8585, 2.8585, 3.860833], [2.8585, 0.0, 1.930416], [0.0, 2.8585, 1.930416], [2.8585, 0.0, 5.791249], [0.0, 2.8585, 5.791249]]}, "structure_after_relaxing_A": {"symbols": ["O", "O", "O", "O", "O", "O", "O", "O", "O", "O", "O", "O", "Nb", "Nb", "Nb", "Nb", "Ag", "Ag", "Ag", "Ag"], "cell": [[5.717, 0.0, 0.0], [0.0, 5.717, 0.0], [0.0, 0.0, 7.741878]], "positions": [[1.42646, 1.431757, 7.49578], [4.28496, 1.426743, 0.246098], [1.43204, 4.290257, 7.49578], [4.29054, 4.285243, 0.246098], [0.372445, 0.00084, 1.93547], [2.486055, 2.85934, 1.93547], [1.42646, 1.431757, 4.117037], [4.28496, 1.426743, 3.624841], [1.43204, 4.290257, 4.117037], [4.29054, 4.285243, 3.624841], [5.344555, -0.00084, 5.806409], [3.230945, 2.85766, 5.806409], [0.0, 0.0, 0.0], [2.8585, 2.8585, 0.0], [0.0, 0.0, 3.870939], [2.8585, 2.8585, 3.870939], [2.888024, -0.000804, 1.93547], [-0.029524, 2.857696, 1.93547], [2.828976, 0.000804, 5.806409], [0.029524, 2.859304, 5.806409]]}}, {"material": "Ba₀.₅Ca₀.₅SnO₃", "is_an_ordered_model_of_an_alloy": true, "strains_along_the_cell_vectors_in_the_plane_percent": [0.0, 0.0], "principal_strains_in_the_plane_percent": [0.0, 0.0], "strain_along_the_growth_percent": 0.81, "mean_bonds_A": {"Sn–O": 2.065}, "mean_B_O_B_angles_degrees": {"in the plane": 159.3, "across the plane": 157.4}, "electronic_permittivity_r2scan": 4.14, "share_of_exact_exchange": 0.241, "orbitals_of_the_edges_r2scan": {"valence": {"O 2p": 0.985, "Ba 5p": 0.012}, "conduction": {"O 2s": 0.235, "O 2p": 0.198, "Sn 5s": 0.473, "Ba 5s": 0.005, "Ba 6s": 0.048, "Ca 4s": 0.038}}, "gap_eV": {"r²SCAN": 2.462, "HSE06": 3.368, "dielectric-dependent hybrid": 4.002, "that hybrid with spin–orbit coupling": 4.005}, "structure_before_relaxing_A": {"symbols": ["O", "O", "O", "O", "O", "O", "O", "O", "O", "O", "O", "O", "Sn", "Sn", "Sn", "Sn", "Ba", "Ca", "Ba", "Ca"], "cell": [[5.717, 0.0, 0.0], [0.0, 5.717, 0.0], [0.0, 0.0, 8.086]], "positions": [[1.286325, 1.572175, -0.202126], [4.144825, 1.286325, 0.202126], [1.572175, 4.430675, -0.202126], [4.430675, 4.144825, 0.202126], [0.285883, 0.0, 2.0215], [2.572617, 2.8585, 2.0215], [1.286325, 1.572175, 4.245126], [4.144825, 1.286325, 3.840874], [1.572175, 4.430675, 4.245126], [4.430675, 4.144825, 3.840874], [-0.285883, 0.0, 6.0645], [3.144383, 2.8585, 6.0645], [0.0, 0.0, 0.0], [2.8585, 2.8585, 0.0], [0.0, 0.0, 4.043], [2.8585, 2.8585, 4.043], [2.8585, 0.0, 2.0215], [0.0, 2.8585, 2.0215], [2.8585, 0.0, 6.0645], [0.0, 2.8585, 6.0645]]}, "structure_after_relaxing_A": {"symbols": ["O", "O", "O", "O", "O", "O", "O", "O", "O", "O", "O", "O", "Sn", "Sn", "Sn", "Sn", "Ba", "Ca", "Ba", "Ca"], "cell": [[5.717, 0.0, 0.0], [0.0, 5.717, 0.0], [0.0, 0.0, 8.15131]], "positions": [[1.188573, 1.669909, 7.783559], [4.117809, 1.259318, 0.001447], [1.599191, 4.457682, 8.149864], [4.528427, 4.047091, 0.367752], [0.172769, 0.368871, 2.037828], [2.488313, 2.687357, 2.037828], [1.188573, 1.669909, 4.443407], [4.117809, 1.259318, 4.074209], [1.599191, 4.457682, 4.077102], [4.528427, 4.047091, 3.707904], [5.544231, -0.368871, 6.113483], [3.228687, 3.029643, 6.113483], [-0.0, 0.0, -0.0], [2.8585, 2.8585, -0.0], [-0.0, 0.0, 4.075655], [2.8585, 2.8585, 4.075655], [2.915567, -0.057681, 2.037828], [0.082565, 2.774778, 2.037828], [2.801433, 0.057681, 6.113483], [-0.082565, 2.942222, 6.113483]]}}], "superlattice": {"thicknesses_A": {"AgNbO₃": 21.3, "Ba₀.₅Ca₀.₅SnO₃": 26.5}, "atoms_held": [1, 3, 6, 8, 11, 14, 17, 20, 23, 26, 29, 31, 34, 36, 39, 42, 45, 48, 51, 53, 56, 59, 63, 66, 70, 73, 76, 79, 82, 85, 89, 92, 95, 98, 102, 105, 108, 111, 115, 118], "structure_before_relaxing_A": {"symbols": ["O", "O", "O", "O", "O", "O", "O", "O", "O", "O", "O", "O", "O", "O", "O", "O", "O", "O", "O", "O", "O", "O", "O", "O", "O", "O", "O", "O", "O", "O", "O", "O", "O", "Nb", "Nb", "Nb", "Nb", "Nb", "Nb", "Nb", "Nb", "Nb", "Nb", "Nb", "Ag", "Ag", "Ag", "Ag", "Ag", "Ag", "Ag", "Ag", "Ag", "Ag", "Ag", "O", "O", "O", "O", "O", "O", "O", "O", "O", "O", "O", "O", "O", "O", "O", "O", "O", "O", "O", "O", "O", "O", "O", "O", "O", "O", "O", "O", "O", "O", "O", "O", "O", "O", "O", "O", "O", "O", "O", "Sn", "Sn", "Sn", "Sn", "Sn", "Sn", "Sn", "Sn", "Sn", "Sn", "Sn", "Sn", "Sn", "Ba", "Ba", "Ba", "Ca", "Ca", "Ca", "Ba", "Ba", "Ba", "Ba", "Ca", "Ca", "Ca"], "cell": [[5.717, 0.0, 0.0], [0.0, 5.717, 0.0], [0.0, 0.0, 47.781922]], "positions": [[1.42646, 1.431757, 47.535824], [1.42646, 1.431757, 7.49578], [1.42646, 1.431757, 15.237658], [4.28496, 1.426743, 7.987976], [4.28496, 1.426743, 15.729854], [1.43204, 4.290257, 47.535824], [1.43204, 4.290257, 7.49578], [1.43204, 4.290257, 15.237658], [4.29054, 4.285243, 7.987976], [4.29054, 4.285243, 15.729854], [0.372445, 0.00084, 1.93547], [0.372445, 0.00084, 9.677348], [0.372445, 0.00084, 17.419226], [2.486055, 2.85934, 1.93547], [2.486055, 2.85934, 9.677348], [2.486055, 2.85934, 17.419226], [1.42646, 1.431757, 4.117037], [1.42646, 1.431757, 11.858915], [1.42646, 1.431757, 19.600793], [4.28496, 1.426743, 3.624841], [4.28496, 1.426743, 11.366719], [4.28496, 1.426743, 19.108597], [1.43204, 4.290257, 4.117037], [1.43204, 4.290257, 11.858915], [1.43204, 4.290257, 19.600793], [4.29054, 4.285243, 3.624841], [4.29054, 4.285243, 11.366719], [4.29054, 4.285243, 19.108597], [5.344555, 5.71616, 5.806409], [5.344555, 5.71616, 13.548287], [3.230945, 2.85766, 5.806409], [3.230945, 2.85766, 13.548287], [3.230945, 2.85766, 21.290165], [-0.0, -0.0, -0.0], [-0.0, -0.0, 7.741878], [-0.0, -0.0, 15.483756], [2.8585, 2.8585, 7.741878], [2.8585, 2.8585, 15.483756], [-0.0, -0.0, 3.870939], [-0.0, -0.0, 11.612817], [-0.0, -0.0, 19.354695], [2.8585, 2.8585, 3.870939], [2.8585, 2.8585, 11.612817], [2.8585, 2.8585, 19.354695], [2.888024, 5.716196, 1.93547], [2.888024, 5.716196, 9.677348], [2.888024, 5.716196, 17.419226], [5.687476, 2.857696, 1.93547], [5.687476, 2.857696, 9.677348], [5.687476, 2.857696, 17.419226], [2.828976, 0.000804, 5.806409], [2.828976, 0.000804, 13.548287], [0.029524, 2.859304, 5.806409], [0.029524, 2.859304, 13.548287], [0.029524, 2.859304, 21.290165], [1.188573, 1.669909, 22.960241], [1.188573, 1.669909, 31.111551], [1.188573, 1.669909, 39.262861], [4.117809, 1.259318, 23.329439], [4.117809, 1.259318, 31.480749], [4.117809, 1.259318, 39.632059], [4.117809, 1.259318, 0.001447], [1.599191, 4.457682, 23.326546], [1.599191, 4.457682, 31.477856], [1.599191, 4.457682, 39.629166], [4.528427, 4.047091, 23.695744], [4.528427, 4.047091, 31.847054], [4.528427, 4.047091, 39.998364], [4.528427, 4.047091, 0.367752], [0.172769, 0.368871, 25.36582], [0.172769, 0.368871, 33.51713], [0.172769, 0.368871, 41.66844], [2.488313, 2.687357, 25.36582], [2.488313, 2.687357, 33.51713], [2.488313, 2.687357, 41.66844], [1.188573, 1.669909, 27.771399], [1.188573, 1.669909, 35.922709], [1.188573, 1.669909, 44.074019], [4.117809, 1.259318, 27.402201], [4.117809, 1.259318, 35.553511], [4.117809, 1.259318, 43.704821], [1.599191, 4.457682, 27.405094], [1.599191, 4.457682, 35.556404], [1.599191, 4.457682, 43.707714], [4.528427, 4.047091, 27.035896], [4.528427, 4.047091, 35.187206], [4.528427, 4.047091, 43.338516], [5.544231, 5.348129, 21.290165], [5.544231, 5.348129, 29.441475], [5.544231, 5.348129, 37.592785], [5.544231, 5.348129, 45.744095], [3.228687, 3.029643, 29.441475], [3.228687, 3.029643, 37.592785], [3.228687, 3.029643, 45.744095], [-0.0, -0.0, 23.327992], [-0.0, -0.0, 31.479302], [-0.0, -0.0, 39.630612], [2.8585, 2.8585, 23.327992], [2.8585, 2.8585, 31.479302], [2.8585, 2.8585, 39.630612], [2.8585, 2.8585, -0.0], [-0.0, -0.0, 27.403647], [-0.0, -0.0, 35.554957], [-0.0, -0.0, 43.706267], [2.8585, 2.8585, 27.403647], [2.8585, 2.8585, 35.554957], [2.8585, 2.8585, 43.706267], [2.915567, 5.659319, 25.36582], [2.915567, 5.659319, 33.51713], [2.915567, 5.659319, 41.66844], [0.082565, 2.774778, 25.36582], [0.082565, 2.774778, 33.51713], [0.082565, 2.774778, 41.66844], [2.801433, 0.057681, 21.290165], [2.801433, 0.057681, 29.441475], [2.801433, 0.057681, 37.592785], [2.801433, 0.057681, 45.744095], [5.634435, 2.942222, 29.441475], [5.634435, 2.942222, 37.592785], [5.634435, 2.942222, 45.744095]]}, "structure_after_relaxing_A": {"symbols": ["O", "O", "O", "O", "O", "O", "O", "O", "O", "O", "O", "O", "O", "O", "O", "O", "O", "O", "O", "O", "O", "O", "O", "O", "O", "O", "O", "O", "O", "O", "O", "O", "O", "Nb", "Nb", "Nb", "Nb", "Nb", "Nb", "Nb", "Nb", "Nb", "Nb", "Nb", "Ag", "Ag", "Ag", "Ag", "Ag", "Ag", "Ag", "Ag", "Ag", "Ag", "Ag", "O", "O", "O", "O", "O", "O", "O", "O", "O", "O", "O", "O", "O", "O", "O", "O", "O", "O", "O", "O", "O", "O", "O", "O", "O", "O", "O", "O", "O", "O", "O", "O", "O", "O", "O", "O", "O", "O", "O", "Sn", "Sn", "Sn", "Sn", "Sn", "Sn", "Sn", "Sn", "Sn", "Sn", "Sn", "Sn", "Sn", "Ba", "Ba", "Ba", "Ca", "Ca", "Ca", "Ba", "Ba", "Ba", "Ba", "Ca", "Ca", "Ca"], "cell": [[5.717, 0.0, 0.0], [0.0, 5.717, 0.0], [0.0, 0.0, 47.781922]], "positions": [[1.275643, 1.459068, 47.401281], [1.42646, 1.431757, 7.49578], [1.587624, 1.265963, 15.197463], [4.28496, 1.426743, 7.987976], [4.537984, 1.65781, 15.700591], [1.35464, 4.253806, 47.500505], [1.43204, 4.290257, 7.49578], [1.277433, 4.124764, 15.241651], [4.29054, 4.285243, 7.987976], [4.055684, 4.502984, 15.722526], [0.407325, -0.011676, 1.937716], [0.372445, 0.00084, 9.677348], [0.308632, -0.07804, 17.383961], [2.458052, 2.691034, 1.997033], [2.486055, 2.85934, 9.677348], [2.563532, 2.668563, 17.366919], [1.562843, 1.306463, 4.193648], [1.42646, 1.431757, 11.858915], [1.343386, 1.436579, 19.541318], [4.50902, 1.611109, 3.632581], [4.28496, 1.426743, 11.366719], [4.214946, 1.282985, 19.202984], [1.319695, 4.18567, 4.139207], [1.43204, 4.290257, 11.858915], [1.501263, 4.287557, 19.416589], [4.115104, 4.461124, 3.584973], [4.29054, 4.285243, 11.366719], [4.287649, 4.207004, 19.074615], [5.333839, 5.703686, 5.805573], [5.344555, 5.71616, 13.548287], [3.235216, 2.870148, 5.804866], [3.230945, 2.85766, 13.548287], [3.130024, 2.911223, 21.252294], [-0.004203, -0.012943, 0.039828], [0.0, 0.0, 7.741878], [0.033073, 0.264755, 15.459979], [2.8585, 2.8585, 7.741878], [2.83622, 3.113675, 15.465868], [0.053803, 0.265704, 3.899778], [0.0, 0.0, 11.612817], [0.00141, 0.143674, 19.323045], [2.836453, 3.124591, 3.858602], [2.8585, 2.8585, 11.612817], [2.863109, 3.006045, 19.303024], [2.908245, 5.836957, 1.953434], [2.888024, 5.716196, 9.677348], [2.871498, 5.865705, 17.352504], [5.678165, 2.9632, 1.903387], [5.687476, 2.857696, 9.677348], [5.708337, 3.023447, 17.396728], [2.8747, 0.059067, 5.864811], [2.828976, 0.000804, 13.548287], [-0.010167, 2.931663, 5.848373], [0.029524, 2.859304, 13.548287], [-0.022266, 2.918424, 21.493762], [1.240531, 1.604702, 23.047296], [1.188573, 1.669909, 31.111551], [1.17826, 1.661309, 39.275502], [4.121886, 1.244043, 23.404531], [4.117809, 1.259318, 31.480749], [4.109692, 1.244767, 39.678967], [4.251225, 1.315732, 0.108326], [1.621389, 4.460048, 23.314406], [1.599191, 4.457682, 31.477856], [1.602046, 4.452241, 39.603674], [4.490332, 4.075241, 23.719765], [4.528427, 4.047091, 31.847054], [4.525911, 4.029641, 40.009214], [4.314976, 4.271919, 0.221148], [0.179923, 0.327886, 25.386694], [0.172769, 0.368871, 33.51713], [0.201408, 0.316165, 41.681727], [2.475337, 2.702975, 25.383968], [2.488313, 2.687357, 33.51713], [2.458096, 2.715136, 41.686849], [1.190983, 1.653042, 27.774353], [1.188573, 1.669909, 35.922709], [1.189523, 1.66029, 44.08633], [4.124398, 1.256702, 27.39867], [4.117809, 1.259318, 35.553511], [4.109562, 1.234849, 43.635396], [1.593969, 4.441814, 27.451481], [1.599191, 4.457682, 35.556404], [1.590554, 4.430316, 43.840913], [4.529302, 4.031138, 27.052433], [4.528427, 4.047091, 35.187206], [4.53477, 4.031866, 43.38554], [5.553201, 5.480402, 21.244714], [5.533715, 5.347386, 29.450313], [5.544231, 5.348129, 37.592785], [5.49296, 5.482038, 45.778046], [3.233736, 3.020045, 29.44805], [3.228687, 3.029643, 37.592785], [3.290248, 2.921626, 45.769112], [0.004821, -0.020933, 23.349258], [0.0, 0.0, 31.479302], [-0.00322, -0.018177, 39.636544], [2.863986, 2.843919, 23.349449], [2.8585, 2.8585, 31.479302], [2.848757, 2.848243, 39.638589], [2.826345, 2.844667, 0.01353], [-0.002948, -0.016917, 27.417215], [0.0, 0.0, 35.554957], [0.003667, -0.001934, 43.725974], [2.855623, 2.850293, 27.416058], [2.8585, 2.8585, 35.554957], [2.865374, 2.833642, 43.729687], [2.899454, 5.649935, 25.393197], [2.915567, 5.659319, 33.51713], [2.901906, 5.624863, 41.686617], [0.062274, 2.730902, 25.375067], [0.082565, 2.774778, 33.51713], [0.048993, 2.726815, 41.684789], [2.840609, 0.058051, 21.338259], [2.803529, 0.055636, 29.449305], [2.801433, 0.057681, 37.592785], [2.849967, 0.022829, 45.788758], [5.638206, 2.94127, 29.433016], [5.634435, 2.942222, 37.592785], [5.712541, 2.996214, 45.761408]]}}, "run_times": ["r²SCAN relaxation of a strained layer in the DFT code, 4 runs (20 atoms): 44 to 105 s each on 16 vCPUs (AMD EPYC).", "r²SCAN bands and permittivity of a strained layer in the DFT code, 2 runs (20 atoms): 118 to 231 s each on 16 vCPUs (AMD EPYC, Intel Xeon).", "r²SCAN, HSE06, dielectric-dependent hybrid and spin–orbit levels of a strained layer in the DFT code, 2 runs (20 atoms): 132 to 137 s each on 16 vCPUs (AMD EPYC, Intel Xeon).", "r²SCAN relaxation of the superlattice (120 atoms): 263 s on 16 vCPUs (Intel Xeon)."]}